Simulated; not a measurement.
{"formula": "SrEuAu2Sb2", "space_group": "P-3m1", "property": "plasma frequency and Fermi velocity", "method": {"name": "r²SCAN+rVV10", "program": "The DFT code and BoltzTraP2 26.3.1", "known_error": "In our tests on 28 metals, its plasma frequencies missed the measured ones by 13% in the median and were mostly too high, most of all in the magnets Fe and FeSn, at 1.7 and 2.6 times the measured."}, "notes": ["BoltzTraP2 interpolated the bands from 8422 irreducible k-points. The sums over the Fermi surface are at 300 K, without spin–orbit coupling. The plasma frequency is Drude's, unscreened. All electrons are taken to have one mean free path λ, which isn't calculated. Correlations that make electrons heavier are left out.", "These are the figures of the magnetic order that is given, and can change much with that order.", "The remaining notes are on the crystal's structure and ground state.", "r²SCAN can make the volume of a compound of divalent Eu 5% too small."], "caution": "Some of these results are doubtful; see the notes after them.", "values": {"plasma_frequency_eV": 1.34, "rms_fermi_velocity_1e5_m_per_s": 4.1, "resistivity_times_mean_free_path_1e-16_ohm_m2": 126, "lowest_plasma_frequency_eV": 0.38, "highest_plasma_frequency_eV": 1.62, "resistivity_times_mean_free_path_along_best_axis_1e-16_ohm_m2": 86.6, "resistivity_times_mean_free_path_along_worst_axis_1e-16_ohm_m2": null, "spin_polarisation_of_current_percent": 23}, "structure": {"cell": {"a": 4.687, "c": 8.514}, "sites": [["Sr", "1a", 0, 0, 0], ["Eu", "1b", 0, 0, 0.5], ["Au", "2d", "1/3", "2/3", 0.2634], ["Sb", "2d", "1/3", "2/3", 0.7461]], "relaxed_in": "r²SCAN+rVV10", "starting_structure": "a calculated one from the Open Quantum Materials Database"}, "ground_state": {"method": "r²SCAN+rVV10", "program": "dft", "energy_above_hull_meV_per_atom": 1, "magnetic_order": "ferromagnetic", "kind_of_order_is_decided_in_this_method": false}, "notes_on_the_results": {"notes": ["The plasma frequency is 1.62 eV in the ab plane and 0.38 along c, with a root mean square of 1.34.", "The resistivity times λ is 86.6 × 10⁻¹⁶ Ω m² in the ab plane and 1400 along c, with a harmonic mean of 126. A product of over 999 isn't given as a value, since it is only rough, and the k-mesh's noise can make it far too low.", "The mean plasma frequency is 1.06 eV for the majority spin and 0.83 eV for the minority spin, which add in squares. In these sums the two spins have 0.10 and 0.01 states per eV and atom, with root-mean-square velocities of 3.41 and 7.77 × 10⁵ m/s. With one relaxation time, the current's spin polarisation is 23%, in favour of the majority spin.", "r²SCAN+rVV10 puts europium's filled 4f states too high, so the real crystal may be a semiconductor, with no Fermi surface.", "In this method it has few carriers, whose number rests on a slight overlap of the bands, so these figures are only rough.", "The remaining notes are on the crystal's structure and ground state.", "The magnetic order is undecided, since the lowest states are too close to rank with confidence.", "r²SCAN puts europium's filled 4f states too high, which often closes a gap, and then makes its magnetic order unreliable. In that functional the crystal's electrons nearly fill whole bands, so the real one may well be a semiconductor.", "Spin–orbit coupling takes the ground state's density of states at the Fermi level from 0.11 to 0.14 per eV per atom.", "r²SCAN+rVV10 can choose the wrong magnetic order in a metal."]}, "run_times": {"this_property": ["r²SCAN+rVV10 single point with band energies, 25 runs (6 atoms, 648 k-points, spin-polarised): from 15 s (bands at 69 k-points) to 66 s (bands at 765 k-points) on 16 vCPUs, summing to 12 min.", "BoltzTraP2, band interpolation and Boltzmann transport, 5 runs (6 atoms, 15 bands): from 11 s (161 irreducible k-points) to 90 s (3,082 irreducible k-points) on 4 vCPUs (AMD EPYC), summing to 2.5 min.", "BoltzTraP2, band interpolation and Boltzmann transport (6 atoms, 15 bands, 8,422 irreducible k-points): 5.2 min on 32 vCPUs (AMD EPYC).", "Together these used 6.2 vCPU-hours."]}}